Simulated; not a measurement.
{"material": "amorphous Si₉₀B₁₀ oxide", "family": "silicate glasses and oxynitrides", "design": {"base": "Si", "second": "B", "second_percent": 10, "third": null, "third_percent": 0, "fourth": null, "fourth_percent": 0, "nitrogen": 0}, "nominal_atomic_percent": {"B": 3.39, "O": 66.1, "Si": 30.51}, "method": "One cell of this glass, which learned potentials quenched from the melt and DFT then relaxed. One cell's values scatter about the glass's. Springs kept the hot anions from pairing. So fast a quench leaves more disorder than a real glass has, and the composition may really crystallise or unmix. VASP then calculated the cells in r²SCAN+rVV10 at one k-point, without spin. A cell counts as relaxed if no force is over 0.15 eV/Å. A learned potential proposes how the ions follow a strain or a field, and directions in which it slides are pinned. That can leave one cell's modulus a fifth too high. The moduli are Voigt's averages, an upper bound. Neighbours are counted within 1.32 times the cation's usual distance to its three nearest anions, and their means are over the cations. The mean bond length averages each kind of bond's median. The formation energy is from the elements' crystals and molecules, whose runs had their own cutoff and k-meshes, with no correction. The electrons' responses are plain r²SCAN's. The spectrum is of independent electrons on a finer mesh, with the empty bands raised by HSE06's shift. Tauc's line is fitted where α is 30,000 to 200,000 per cm, and no gap is given where it ends well below the cells' lowest transitions. The index is at 633 nm, from ε∞ in a finite field, with that spectrum's dispersion.", "check_against_measurements": {"summary": "Against measurements on dense films and bulk glasses of oxides and oxynitrides, this method's mean error, and its root-mean-square error in a change, were: density 1% low and 5% (45 cases); Young's modulus 18% low and 21% (29 cases); index 1% high and 3% (34 cases); dielectric constant κ 3% low and 37% (76 cases); Tauc gap 13% low and 23% (31 cases, and 1 with no value). Over amorphous materials of all sorts, they were 1% high and 2% for 50 bond lengths, and 1% high and 13% for 53 coordination numbers. No formation energy or thermal conductivity was compared.", "properties": {"density": {"bar": "met", "least_change_taken_as_resolved": "12%"}, "Young's modulus": {"bar": "missed, with an error in a change of 21% (23% among films), against a bar of 11% and 64% for predicting no change", "least_change_taken_as_resolved": "26%"}, "refractive index": {"bar": "missed, with an error in a change of 4.1% among films, against a bar of 3.5% and 19% for predicting no change", "least_change_taken_as_resolved": "7%"}, "dielectric constant κ": {"bar": "missed, with an error in a change of 37% (45% among films), against a bar of 15% and 90% for predicting no change", "least_change_taken_as_resolved": "45%"}, "Tauc gap": {"bar": "missed, with an error in a change of 23%, against a bar of 9% and 39% for predicting no change", "least_change_taken_as_resolved": "26%"}, "mean bond length": {"bar": "missed, with an error in a change of 2.7% among films, against a bar of 2% and 22% for predicting no change", "least_change_taken_as_resolved": "4%"}, "mean coordination number": {"bar": "missed, with an error in a change of 13% (15% among films), against a bar of 10% and 69% for predicting no change", "least_change_taken_as_resolved": "17%"}}}, "atoms_in_the_cell": {"B": 2, "O": 65, "Si": 31}, "density_g_per_cm3": 2.228, "youngs_modulus_gpa": 62.253, "mean_coordination": 3.939, "mean_bond_length_angstrom": 1.609, "formation_energy_ev_per_atom": -2.959, "bulk_modulus_gpa": 40.354, "shear_modulus_gpa": 25.044, "failures": [], "structure_from_the_learned_potential": {"cubic_cell_side_angstrom": 11.307, "positions_angstrom": {"B": [[6.671, 9.808, 6.728], [6.732, 3.423, 1.131]], "O": [[6.283, 3.904, 8.59], [9.619, 5.014, 1.634], [5.879, 2.42, 6.534], [9.432, 6.569, 10.813], [4.693, 0.751, 4.965], [3.85, 7.589, 10.861], [7.576, 2.404, 1.394], [8.894, 5.459, 8.529], [10.756, 9.776, 0.199], [2.649, 9.634, 9.717], [1.152, 3.237, 5.807], [9.669, 10.67, 4.546], [6.09, 11.051, 6.943], [8.097, 7.313, 1.491], [4.798, 11.106, 9.348], [10.775, 8.209, 4.783], [6.445, 9.271, 1.293], [8.178, 0.049, 1.87], [11.134, 10.076, 6.652], [2.552, 0.504, 8.322], [3.275, 4.896, 2.007], [0.604, 5.745, 4.79], [1.646, 5.093, 7.443], [2.35, 7.222, 8.779], [9.149, 0.544, 10.933], [10.069, 2.329, 1.283], [4.91, 2.365, 10.266], [6.129, 0.375, 0.279], [11.269, 0.791, 8.416], [3.552, 0.41, 0.243], [6.798, 3.96, 11.174], [9.204, 0.48, 6.929], [9.629, 6.05, 6.002], [3.599, 9.586, 7.28], [10.091, 4.054, 10.54], [0.73, 4.216, 0.973], [5.748, 11.071, 2.901], [5.096, 5.731, 3.833], [1.437, 3.681, 3.366], [3.076, 4.872, 5.087], [2.661, 2.537, 1.27], [1.298, 1.301, 10.61], [5.816, 3.857, 2.067], [4.042, 7.191, 5.923], [4.75, 5.184, 10.26], [9.793, 10.118, 9.002], [8.287, 9.251, 10.857], [10.502, 3.892, 7.326], [1.337, 9.13, 2.009], [4.701, 9.442, 4.832], [0.072, 5.986, 9.255], [1.281, 0.382, 1.772], [5.282, 6.326, 1.325], [7.417, 0.844, 5.029], [10.724, 7.46, 1.602], [5.418, 5.006, 6.348], [7.912, 4.113, 6.525], [1.227, 7.882, 11.05], [0.885, 10.429, 4.219], [5.987, 8.658, 6.985], [1.413, 2.847, 8.506], [6.445, 7.375, 10.662], [3.202, 10.708, 3.137], [0.427, 7.309, 6.968], [7.871, 9.729, 6.106]], "Si": [[11.006, 6.826, 5.6], [1.34, 1.325, 8.999], [4.414, 5.723, 5.309], [10.457, 3.849, 0.814], [10.351, 10.985, 7.757], [7.33, 8.261, 0.396], [9.499, 10.276, 10.593], [8.541, 11.136, 5.596], [4.863, 0.765, 10.662], [9.939, 5.479, 9.756], [2.522, 8.085, 10.128], [6.013, 0.983, 5.871], [3.459, 10.506, 8.619], [0.81, 3.711, 7.308], [2.172, 1.139, 0.651], [8.765, 1.344, 1.019], [9.23, 4.874, 7.052], [6.374, 3.882, 6.987], [1.653, 10.493, 2.803], [4.567, 10.794, 3.949], [5.639, 3.824, 10.05], [2.027, 3.869, 1.888], [9.472, 6.557, 1.127], [10.961, 9.806, 5.052], [5.08, 6.581, 11.054], [0.327, 8.584, 0.876], [6.635, 10.846, 1.592], [1.568, 4.427, 4.778], [4.856, 5.163, 2.336], [4.522, 8.697, 6.269], [1.123, 6.441, 8.132]]}}, "structure_relaxed_by_dft": {"cubic_cell_side_angstrom": 11.293, "positions_angstrom": {"B": [[6.66, 9.787, 6.718], [6.728, 3.419, 1.143]], "O": [[6.271, 3.906, 8.587], [9.607, 5.0, 1.634], [5.864, 2.416, 6.541], [9.445, 6.568, 10.806], [4.671, 0.757, 4.96], [3.848, 7.592, 10.855], [7.581, 2.404, 1.398], [8.885, 5.47, 8.516], [10.754, 9.764, 0.204], [2.627, 9.629, 9.712], [1.145, 3.222, 5.792], [9.652, 10.666, 4.528], [6.075, 11.033, 6.931], [8.079, 7.291, 1.489], [4.8, 11.076, 9.348], [10.76, 8.201, 4.762], [6.434, 9.257, 1.291], [8.178, 0.047, 1.881], [11.109, 10.061, 6.637], [2.564, 0.519, 8.318], [3.278, 4.9, 1.993], [0.603, 5.739, 4.778], [1.656, 5.089, 7.413], [2.358, 7.214, 8.767], [9.14, 0.539, 10.923], [10.073, 2.323, 1.286], [4.902, 2.356, 10.259], [6.134, 0.379, 0.289], [11.264, 0.791, 8.387], [3.549, 0.402, 0.247], [6.788, 3.954, 11.168], [9.18, 0.477, 6.923], [9.613, 6.047, 5.986], [3.59, 9.573, 7.281], [10.067, 4.044, 10.522], [0.734, 4.23, 0.949], [5.75, 11.05, 2.91], [5.085, 5.743, 3.832], [1.428, 3.679, 3.343], [3.072, 4.85, 5.07], [2.659, 2.54, 1.257], [1.292, 1.298, 10.595], [5.811, 3.855, 2.079], [4.012, 7.178, 5.922], [4.732, 5.174, 10.262], [9.79, 10.102, 8.993], [8.288, 9.231, 10.854], [10.49, 3.897, 7.314], [1.349, 9.118, 2.004], [4.692, 9.432, 4.837], [0.087, 5.961, 9.237], [1.276, 0.388, 1.772], [5.29, 6.327, 1.324], [7.395, 0.848, 5.018], [10.708, 7.453, 1.618], [5.402, 5.003, 6.346], [7.897, 4.107, 6.52], [1.223, 7.856, 11.04], [0.884, 10.419, 4.211], [5.974, 8.635, 6.983], [1.412, 2.857, 8.501], [6.44, 7.366, 10.635], [3.202, 10.694, 3.127], [0.429, 7.302, 6.956], [7.857, 9.713, 6.084]], "Si": [[10.991, 6.822, 5.585], [1.339, 1.332, 8.985], [4.398, 5.715, 5.305], [10.449, 3.843, 0.807], [10.333, 10.971, 7.744], [7.319, 8.246, 0.395], [9.496, 10.258, 10.584], [8.523, 11.127, 5.58], [4.865, 0.757, 10.658], [9.933, 5.474, 9.741], [2.517, 8.076, 10.119], [5.995, 0.986, 5.865], [3.453, 10.496, 8.616], [0.811, 3.709, 7.293], [2.169, 1.138, 0.648], [8.766, 1.34, 1.027], [9.213, 4.876, 7.04], [6.36, 3.88, 6.985], [1.654, 10.483, 2.799], [4.56, 10.78, 3.948], [5.628, 3.818, 10.044], [2.028, 3.877, 1.869], [9.461, 6.546, 1.134], [10.94, 9.798, 5.035], [5.074, 6.577, 11.04], [0.33, 8.567, 0.882], [6.635, 10.83, 1.6], [1.56, 4.413, 4.762], [4.855, 5.167, 2.338], [4.508, 8.679, 6.269], [1.133, 6.432, 8.115]]}}, "run_times": ["melt and quench on the learned potential PET-MAD-S 1.6 (with VASP's single points, to correct its pressure), 6 runs (98 to 103 atoms): 2,833 to 8,096 s each on 4 vCPUs (AMD EPYC, Intel Xeon).", "r²SCAN+rVV10 relaxation in VASP, 6 runs (98 to 103 atoms): 263 to 503 s each on 16 vCPUs (AMD EPYC, Intel Xeon).", "r²SCAN response to a field in VASP, 4 runs (98 to 100 atoms): 1,167 to 2,490 s each on 16 vCPUs (AMD EPYC).", "r²SCAN response to a field in VASP (again, by damped steps, as the Born charges had missed their sum rule), 3 runs (100 atoms): 1,241 to 2,400 s each on 16 vCPUs (AMD EPYC, Intel Xeon).", "r²SCAN+rVV10 force constants in VASP, 4 runs (98 to 100 atoms): 507 to 675 s each on 16 vCPUs (AMD EPYC).", "r²SCAN+rVV10 elastic constants in VASP, 6 runs (98 to 103 atoms): 654 to 1,532 s each on 16 vCPUs (AMD EPYC).", "HSE06 levels in VASP, 4 runs (98 to 100 atoms): 120 to 163 s each on 16 vCPUs (AMD EPYC, Intel Xeon).", "r²SCAN optical spectrum in VASP, 4 runs (98 to 100 atoms): 346 to 605 s each on 16 vCPUs (AMD EPYC, Intel Xeon)."]}